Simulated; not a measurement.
{"formula": "GaTe", "space_group": "C2/m", "property": "relaxed structure and ground state", "method": {"name": "vdW-DF2", "program": "VASP 6.6.1", "in_general": "The crystal is relaxed with density functional theory in VASP, a plane-wave PAW code, using vdW-DF2, a nonlocal van der Waals functional, with spin. DFT starts from a learned potential's guess (PET-MAD or PET-OMat) where that lies near the starting structure, and from the starting structure too where the guess goes far. A few collinear magnetic orders are tried wherever a moment survives, and the relaxation keeps the starting symmetry unless such an order lowers it. All this is at 0 K, for perfectly ordered crystals, without zero-point energy, spin–orbit coupling or a Hubbard U. VASP gives the energies, forces and stresses, and our own optimiser moves the atoms and the cell, with the stress corrected for the finite cutoff.", "caveats": ["Spin–orbit coupling, which is left out, may narrow or close this gap. In our tests on 257 tellurides, pooled over methods from PBE and r²SCAN to hybrids and G₀W₀, it took 0.2 eV off the gap in the median, and up to 0.6."]}, "structure": {"cell": {"a": 18.284, "b": 4.316, "c": 10.995, "beta": 104.11}, "sites": [["Ga", "4i", 0.0631, 0, 0.0809], ["Ga", "4i", 0.262, 0, 0.7022], ["Ga", "4i", 0.3655, 0, 0.5846], ["Te", "4i", 0.0389, 0, 0.3262], ["Te", "4i", 0.3381, 0, 0.3247], ["Te", "4i", 0.3446, 0, 0.9516]], "relaxed_in": "vdW-DF2", "starting_structure": "a measured one from the Crystallography Open Database", "before_relaxation": {"space_group": "C2/m", "cell": {"a": 17.404, "b": 4.077, "c": 10.458, "beta": 104.44}, "sites": [["Ga", "4i", 0.0632, 0, 0.0827], ["Ga", "4i", 0.2589, 0, 0.6994], ["Ga", "4i", 0.3626, 0, 0.5809], ["Te", "4i", 0.0403, 0, 0.3274], ["Te", "4i", 0.3417, 0, 0.3223], ["Te", "4i", 0.3434, 0, 0.9487]]}}, "values": {"volume_Å3_per_atom": 35.06, "density_g_per_cm3": 4.67, "formation_energy_eV_per_atom": -0.381, "band_gap_eV": 0.29, "least_direct_gap_eV": 0.29, "magnetic_order": "none"}, "measured": ["Measured at an unlisted temperature: a = 17.404 Å, b = 4.077 Å, c = 10.458 Å and β = 104.44° (Julien-Pouzol et al., Acta Crystallographica B 35, 2848, 1979; COD 2107252). The relaxed volume is 17.1% larger. In the measured cell, the relaxed fractional coordinates put every atom within 0.08 Å of its measured place."], "notes_on_the_results": {"notes": ["Relaxed GaTe: space group C2/m, 12 atoms in the primitive cell, 35.06 Å³ per atom, 4.67 g/cm³", "Neighbours: Ga1 has 1 Ga at 2.55 Å and 3 Te (2 at 2.82 and 1 at 2.84 Å) [GaTe₃, with angles of 100 and 111°]. Ga2 has 1 Ga at 2.54 Å and 3 Te (1 at 2.79 and 2 at 2.80 Å) [GaTe₃, with angles of 101 and 107°]. Ga3 has 1 Ga at 2.54 Å and 3 Te (1 at 2.78 and 2 at 2.80 Å) [GaTe₃, with angles of 101 and 108°]. Te1 has 3 Ga (2 at 2.80 and 1 at 2.84 Å). Te2 has 3 Ga (1 at 2.78 and 2 at 2.80 Å). Te3 has 3 Ga (1 at 2.79 and 2 at 2.82 Å).", "The strongest bonds, judged by their lengths, form layers, and the shortest contact between those is Te–Te at 4.13 Å.", "DFT ends in this structure both from the starting structure and from a learned potential's guess.", "Formation energy: −0.381 eV per atom, from α-Ga (space group Cmce) and trigonal Te (space group P3_121).", "Magnetism: no moments survive from a start with parallel spins.", "Band gap (vdW-DF2): 0.29 eV, direct, at the zone-boundary point k = (1, 0, −0.5). Spin–orbit coupling, which is left out, may narrow or close this gap. In our tests on 257 tellurides, pooled over methods from PBE and r²SCAN to hybrids and G₀W₀, it took 0.2 eV off the gap in the median, and up to 0.6. Here k is in the reciprocal axes of the conventional cell."]}, "run_times": {"this_calculation": ["VASP, vdW-DF2 single point, 2 runs (12 atoms, 15 k-points, spin-polarised, light settings): 59 to 65 s each on 16 vCPUs (AMD EPYC).", "The learned potential PET-OMat, finite-difference Hessian to precondition DFT's relaxation, 5 runs (12 atoms): 9 to 11 s each on 4 vCPUs (AMD EPYC), summing to 50 s.", "VASP, vdW-DF2 relaxation, 5 runs (12 atoms): from 2.6 min (15 k-points, 4 steps) to 4.6 min (60 k-points, 3 steps) on 16 vCPUs (AMD EPYC), summing to 18 min.", "VASP, vdW-DF2 single point with band energies (12 atoms, 60 k-points, bands at 155 k-points): 3.6 min on 16 vCPUs (AMD EPYC).", "Together these used 6.5 vCPU-hours."]}}